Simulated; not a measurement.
{"formula": "Zr4Fe", "space_group": "I4/m", "property": "magnetocrystalline anisotropy and orbital moments", "method": {"name": "r²SCAN with spin–orbit coupling, in the projected form, by second variation, summed by tetrahedra", "program": "dft", "known_error": "On 20 ferromagnetic metals in our tests, given their measured structures and orders, it had the measured easy direction for 16 and the anisotropy constant within a factor of two for 10, but another order can reverse its sign. r²SCAN has no unique form for spins that can tilt. On 60 random magnets with small cells, in the DFT code but with smearing, older PAW data and coarser k-meshes, the spin–orbit part in its multicollinear form, which we trust less, differed from the projected form's by a median of 21%, and had the other sign for 6. In the projected form, second variation came within 10% of self-consistent runs for 56 of the 58 of those that had both."}, "notes": ["The anisotropy is for 0 K, and includes the dipolar energy. We haven't tested the orbital moments against measurements.", "The remaining notes are on the crystal's structure and ground state.", "r²SCAN puts the magnetic metals Cr, Fe and Co too low in energy beside many of their compounds, so one that has been made can seem unstable, most of all where that element is among its competing phases.", "r²SCAN can give a metal moments that are too large, or that the real one lacks, and can choose the wrong order."], "values": {"anisotropy_constant_MJ_per_m3": -0.12, "anisotropy_energy_meV_per_magnetic_atom": -0.078, "easy_plane_at_right_angles_to": "c", "direction_is_clear_of_the_k_point_error": true, "orbital_moments_μB": {"spins along c": {"Zr": -0.006, "Fe": 0.029}, "spins along a": {"Zr": -0.01, "Fe": 0.029}}}, "structure": {"cell": {"a": 7.883, "c": 3.303}, "sites": [["Zr", "8h", 0.2292, 0.4178, 0], ["Fe", "2a", 0, 0, 0]], "relaxed_in": "r²SCAN", "starting_structure": "a calculated one from the Alexandria database"}, "ground_state": {"method": "r²SCAN", "program": "dft", "energy_above_hull_meV_per_atom": 85, "magnetic_order": "antiferromagnetic"}, "notes_on_the_results": {"notes": ["In the calculated order, spins are parallel out to 3.30 Å, and opposed in all of the Fe–Fe pairs at 5.81 Å and in none at 6.61 Å. The real crystal's pattern can be another.", "Spin–orbit coupling is added to the collinear state by second variation. In r²SCAN the spin moments within atomic spheres are Zr ±0.14, Fe ±1.67 μB.", "The spins lie in the plane at right angles to c. Along c they cost 0.078 meV per magnetic atom more, so K = −0.121 MJ/m³, to within about 0.007 from the k-points and how they are summed.", "In meV per magnetic atom, the energy along a less that along c is made of −0.087 from spin–orbit coupling in second variation with smearing, +0.002 from removing the smearing and +0.008 from the dipolar fields between the atoms (without a sample's shape). Half the change in each element's spin–orbit energy is Zr −0.049, Fe −0.039. That splits what two elements cause together equally between them, and would add up to the first part if second order were exact.", "Orbital moments are means over a site's atoms, projected on orthogonalised (Löwdin) atomic orbitals, in second variation, and positive where parallel to the atom's spin.", "The dipolar part is summed over the spin density of the run without spin–orbit coupling. It leaves out each atom's field on itself, taking an atom to be all the points that lie nearest to it. With touching spheres as the atoms, it would be +0.007 meV per magnetic atom, in place of +0.008.", "In its projected form, r²SCAN sees the spin density only along the direction that is being tested, so a tilt of the spins away from that direction has no exchange field.", "The finest k-mesh has 1,728 points. The directions' energies are summed on it by tetrahedra, which have no smearing but converge more slowly with the k-mesh. The density, the spin and orbital moments and the elements' shares have a Gaussian smearing of 0.1 eV. The PAW data and the cutoff, of 561 eV, are the defaults of the DFT code."]}, "run_times": {"this_property": ["r²SCAN single point (10 atoms, 216 k-points, spin-polarised): 30 s on 4 vCPUs (Intel Xeon).", "NumPy and SciPy, dipolar sum over the spin density: 6 s on 4 vCPUs (Intel Xeon).", "r²SCAN single point with force-theorem magnetic anisotropy, continued from the converged state (10 atoms, 216 k-points, 1,728-point k-mesh for the non-self-consistent bands, spin-polarised): 5.7 min on 4 vCPUs (Intel Xeon).", "Together these used 25 vCPU-minutes."]}}